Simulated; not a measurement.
{"formula": "Li4TlF7", "space_group": "F-43m", "property": "refractive index and optical absorption", "method": {"name": "r²SCAN by independent particles, moved to HSE06's gap, without excitons, local fields, phonons or spin–orbit coupling", "program": "dft", "known_error": "In our tests on 54 crystals with direct gaps over 1.2 eV, it missed the refractive index measured below the gap by 3% on average, while Abbe numbers were about a quarter too high, and absorption near the edge was often only half the measured."}, "notes": ["If p, d or f levels of Tl form a band edge, spin–orbit coupling mixes them, which can brighten a weak or forbidden transition, though not one that parity forbids.", "The onsets rest on HSE06's gap, which is too narrow in such halides, and leave out excitons, which lower a real edge and so take back part of that error. In our tests on five, that gap lay from 1.5 eV under the measured edge of absorption to 0.3 above it.", "The remaining notes are on the crystal's structure and ground state.", "The gap of a halide in r²SCAN is typically 25 to 35% too narrow, by our tests."], "values": {"refractive_index_at_long_wavelengths": 1.41, "electronic_permittivity": 1.99, "refractive_index_at_589_nm": 1.42, "abbe_number": 56, "onset_of_direct_absorption_at_1_per_μm_eV": 6.33, "onset_above_band_gap_eV": 0.52, "onset_of_direct_absorption_at_10_per_μm_eV": 6.63, "direct_absorption_at_589_nm_per_μm": 0, "efficiency_of_an_ideal_solar_cell_0.5_μm_thick_by_direct_absorption_percent": 0.0}, "structure": {"cell": {"a": 8.606}, "sites": [["Li", "16e", 0.3738, 0.3738, 0.3738], ["Tl", "4a", 0, 0, 0], ["F", "4c", 0.25, 0.25, 0.25], ["F", "24f", 0.2528, 0, 0]], "relaxed_in": "r²SCAN", "starting_structure": "a calculated one, made by putting other elements into a structure from the Materials Project or the Crystallography Open Database and relaxing it with the learned potential PET-OMat"}, "ground_state": {"method": "r²SCAN", "program": "dft", "energy_above_hull_meV_per_atom": 34, "magnetic_order": "none"}, "notes_on_the_results": {"notes": ["Every transition is moved up by 1.32 eV, which makes the least direct gap 5.81 eV, as in HSE06. That is also its band gap.", "The transition across r²SCAN's least direct gap, at Γ, is forbidden or nearly so: its Kane energy 2|p|²/m is under 0.01 eV. The first transition at that point whose mean Kane energy is 1 eV or more lies 0.54 eV higher.", "Direct absorption that is under 1 per μm, but can still matter in a thick piece, begins at the least direct gap of 5.81 eV.", "Up to 13 eV, the mean ε₂, smoothed by 0.1 eV, has peaks of 1.5 at 7.1 eV, 2.1 at 8.2 eV, 2.3 at 8.7 eV and 1.1 at 11.0 eV."]}, "run_times": {"this_property": ["HSE06 single point with band energies (12 atoms, 3×3×3 k-mesh, bands at 3 k-points): 9 s on 16 vCPUs (AMD EPYC).", "r²SCAN single point with independent-particle optics (12 atoms, 5×5×5 k-mesh, 73 bands, k·p interpolation between the k-points): 14 s on 4 vCPUs (AMD EPYC).", "r²SCAN single point with independent-particle optics (12 atoms, 5×5×5 k-mesh, 1 k-point for the optics, 21 empty bands): 6 s on 4 vCPUs (AMD EPYC).", "Together these used 3.7 vCPU-minutes."]}}